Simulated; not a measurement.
{"formula": "LiB3O5", "space_group": "Pna2_1", "property": "electric field gradients and quadrupole couplings", "method": {"name": "r²SCAN", "program": "dft", "known_error": "In our tests on 74 crystals, 83 quadrupole couplings of various elements lay typically 10% from the measured ones, and within 25% four times in five, though small ones can be far off."}, "notes": ["The gradients are for atoms at rest. Vzz is the tensor's principal value of largest size. A coupling is the size of eQVzz/h, for the isotope's tabulated quadrupole moment Q (Stone, IAEA, INDC(NDS)-0833, 2021). A site's number counts its element's sites in the structure's order.", "The remaining notes are on the crystal's structure and ground state.", "The gap in r²SCAN is typically 20 to 30% too narrow, by our tests."], "caution": "Some of these results are doubtful; see the notes after them.", "structure": {"cell": {"a": 8.383, "b": 7.346, "c": 5.188}, "sites": [["Li", "4a", 0.0826, 0.0685, 0], ["B", "4a", 0.0093, 0.6647, 0.1368], ["B", "4a", 0.1575, 0.7486, 0.7591], ["B", "4a", 0.195, 0.4422, 0.9407], ["O", "4a", 0.0589, 0.7986, 0.963], ["O", "4a", 0.0854, 0.5033, 0.1412], ["O", "4a", 0.1164, 0.2941, 0.7934], ["O", "4a", 0.1601, 0.8733, 0.5637], ["O", "4a", 0.2405, 0.5901, 0.7596]], "relaxed_in": "r²SCAN", "starting_structure": "a measured one from the Crystallography Open Database"}, "values": {"sites": {"Li": {"Vzz_1e21_V_per_m2": 0.198, "asymmetry": 0.28, "isotope": "7Li", "quadrupole_coupling_size_MHz": 0.192, "highest_NQR_line_MHz": 0.097}, "B1": {"Vzz_1e21_V_per_m2": 2.56, "asymmetry": 0.31, "Vzz_axis": "at 90° to its shortest bond (to O)", "isotope": "11B", "quadrupole_coupling_size_MHz": 2.52, "highest_NQR_line_MHz": 1.28}, "B2": {"Vzz_1e21_V_per_m2": 2.67, "asymmetry": 0.21, "Vzz_axis": "at 88° to its shortest bond (to O)", "isotope": "11B", "quadrupole_coupling_size_MHz": 2.62, "highest_NQR_line_MHz": 1.32}, "B3": {"Vzz_1e21_V_per_m2": 0.195, "asymmetry": 0.61, "Vzz_axis": "towards a neighbouring O", "isotope": "11B", "quadrupole_coupling_size_MHz": 0.191, "highest_NQR_line_MHz": 0.101}, "O1": {"Vzz_1e21_V_per_m2": 7.67, "asymmetry": 0.64, "isotope": "17O", "quadrupole_coupling_size_MHz": 4.75, "highest_NQR_line_MHz": 1.33}, "O2": {"Vzz_1e21_V_per_m2": 8.63, "asymmetry": 0.29, "isotope": "17O", "quadrupole_coupling_size_MHz": 5.34, "highest_NQR_line_MHz": 1.58}, "O3": {"Vzz_1e21_V_per_m2": 8.41, "asymmetry": 0.47, "isotope": "17O", "quadrupole_coupling_size_MHz": 5.21, "highest_NQR_line_MHz": 1.5}, "O4": {"Vzz_1e21_V_per_m2": 9.07, "asymmetry": 0.86, "isotope": "17O", "quadrupole_coupling_size_MHz": 5.61, "highest_NQR_line_MHz": 1.52}, "O5": {"Vzz_1e21_V_per_m2": 8.35, "asymmetry": 0.52, "isotope": "17O", "quadrupole_coupling_size_MHz": 5.17, "highest_NQR_line_MHz": 1.48}}}, "ground_state": {"method": "r²SCAN", "program": "dft", "energy_above_hull_meV_per_atom": 0, "magnetic_order": "none"}, "notes_on_the_results": {"notes": ["By Löwdin's projections, B1's p orbital along the axis of Vzz holds 0.51 electrons, and the two across it 0.61 each on average; B2's p orbital along the axis of Vzz holds 0.50 electrons, and the two across it 0.62 each on average; B3's p orbital along the axis of Vzz holds 0.57 electrons, and the two across it 0.58 each on average. These counts move charge from anions to cations, so they compare only between sites with like neighbours, and to about 0.03 electron. In our tests an imbalance of under 0.2 electron followed the gradient poorly.", "Where the asymmetry is near 1, Vzz's sign and axis say little."]}, "run_times": {"this_property": ["r²SCAN single point with electric field gradients (36 atoms, 120 k-points): 9 s on 16 vCPUs (AMD EPYC).", "r²SCAN single point (36 atoms, 120 k-points): 10 s on 16 vCPUs (AMD EPYC).", "Together these used 5.1 vCPU-minutes."]}}